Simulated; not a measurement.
{"formula": "NpBr3", "space_group": "P6_3/m", "property": "magnetic ground state among collinear orders", "method": {"name": "r²SCAN+rVV10", "program": "dft", "known_error": "On compounds of Ce, Yb and the actinides in our tests, it told rightly whether a magnet has a net moment or is an antiferromagnet in 29 of 41, and gave moments to 30 of 43 that have no magnetic order."}, "notes": ["The moments are spins alone, and a site's is that within a sphere whose radius is about 0.4 of its atom's shortest bond.", "The values with spin–orbit coupling rest on a further run, with no atom moved and the spins started along c. All the others leave it out.", "A partly filled 5f shell has several states in r²SCAN, and a calculation can end in one that is up to 0.1 eV per atom above the lowest, with another gap and another ranking of the magnetic orders.", "The moments on neptunium are the spins alone, without the orbital moment, which opposes the spin and is usually as large or larger. The real moments on neptunium, and their order, may be quite different, or they may vanish.", "r²SCAN puts the filled 5f levels of neptunium too high and the empty ones too low, so the real gap may be much wider than r²SCAN's, as it was by 1.5 to 2 eV in our tests of three dioxides.", "With spin–orbit coupling a gap in r²SCAN+rVV10 is usually too narrow, so it needn't be nearer the real one than the gap without."], "caution": "Some of these results are doubtful; see the notes after them.", "values": {"magnetic_order": "antiferromagnetic", "kind_of_order_is_decided_in_this_method": false, "net_moment_μB_per_formula_unit": 0.0, "site_moments_μB": {"Np": [3.82, -3.82]}, "with_spin_orbit": {"sizes_of_spin_moments_μB": {"Np": 3.69}}, "without_it_on_the_same_k_points": {"sizes_of_spin_moments_μB": {"Np": 3.82}}, "list_of_orders_from_another_structure_or_filling": [{"order": "the ground state's order (spins opposed in all of the Np–Np pairs at 4.45 Å and half at 5.05 Å)", "energy_meV_per_magnetic_atom": -197}, {"order": "parallel spins", "energy_meV_per_magnetic_atom": 0}, {"order": "spins opposed in none of the Np–Np pairs at 4.45 Å and 1/3 at 5.05 Å", "energy_meV_per_magnetic_atom": 1.9}, {"order": "spins opposed in none of the Np–Np pairs at 4.45 Å and 2/3 at 5.05 Å", "energy_meV_per_magnetic_atom": 4.4}]}, "structure": {"cell": {"a": 7.901, "c": 4.406}, "sites": [["Np", "2c", "1/3", "2/3", 0.25], ["Br", "6h", 0.3845, 0.0852, 0.25]], "relaxed_in": "r²SCAN+rVV10", "starting_structure": "a measured one from the Crystallography Open Database"}, "measured": ["Measurements find no magnetic order, down to 2.7 K, from the magnetic susceptibility (Jones et al., The Journal of Chemical Physics, 1974)."], "ground_state": {"method": "r²SCAN+rVV10", "program": "dft", "energy_above_hull_meV_per_atom": 0}, "notes_on_the_results": {"notes": ["By their coarse meshes of k-points, the list's energies can be several meV off.", "The runs in the list of orders had another structure, spin state or filling of the orbitals than the ground state, so their energies don't measure the coupling of its spins.", "Spins are opposed in all of the Np–Np pairs at 4.41 Å and in half at 5.07 Å. The spins form (001) layers 2.2 Å apart, two up and two down.", "This is the lowest state found from five collinear starts. The list's distances and energies, per Np, are from rougher runs with fewer k-points, on the structure relaxed from parallel spins. With the two compared states relaxed and with the full k-points, this state lies 202 meV per Np below parallel spins. The list leaves out further states, from +6.1 up.", "In its magnetic order, a distortion shifts atoms by up to 0.04 Å, which is averaged out in the structure that is given. Before that averaging, Np has 9 Br (3 at 3.03, 3 at 3.07 and 3 at 3.12 Å).", "Its orders lie further apart than couplings of spins could put them, mostly by their fillings of the 5f orbitals, so the order is in doubt."]}}